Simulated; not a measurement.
{"formula": "Sr3Ga3SbSi2O14", "space_group": "P321", "property": "point defect", "of": {"defect": "Al on Si's site"}, "method": {"name": "HSE06 supercell at one k-point, with the atoms held where r²SCAN left them after a search in PBEsol, and corrected for its size", "program": "VASP 6.6.1, with our DFT code for the band gap and the permittivities, and pydefect 0.10.1 for the correction"}, "notes": ["Charges from +3 to −1 were calculated, in a supercell of 69 atoms whose images lie 9.7 Å apart. There, at one mean-value k-point, away from Γ, VASP relaxed 16 defect structures with PBEsol, and then, with r²SCAN, the best at each charge that the defect held. A relaxation stops, often at its first step in the second functional, once it is predicted to gain under 4 meV more in the first or 8 meV in the second, and that gain is counted. One that runs out of steps may have up to 50 meV left. The size correction (after Kumagai and Oba) uses a static permittivity of 10.7 to 16.2 by axis.", "VASP then ran HSE06 on four of the defect's structures and on the perfect cell, with the atoms held. Those are the states that were stable in r²SCAN or might become so, and the hybrid hasn't tested any other charge. The valence-band top is the perfect cell's highest level, moved by r²SCAN's step from its k-point to the true top, and the gap of 5.5 eV is HSE06's by our DFT code. These values leave out spin–orbit coupling, which hardly changes the ground state's gap.", "This Al has no valence electron left to give once the defect's charge is −1, so at +1 the further holes are on the host's atoms. Only the nearest neighbours are listed, so longer bonds may be left out.", "The remaining notes are on the crystal's structure and ground state.", "The gap in r²SCAN is typically 20 to 30% too narrow, by our tests."], "caution": "Some of these results are doubtful; see the notes after them.", "values": {"host_band_gap_eV": 5.51, "stable_charges": [1, 0, -1], "transition_levels": [{"charges": "+1/0", "above_valence_band_eV": 0.8, "below_conduction_band_eV": 4.71}, {"charges": "0/-1", "above_valence_band_eV": 1.44, "below_conduction_band_eV": 4.08}]}, "structure": {"cell": {"a": 8.286, "c": 5.091}, "sites": [["Sr", "3e", 0.4324, 0, 0], ["Ga", "3f", 0.7493, 0, 0.5], ["Sb", "1a", 0, 0, 0], ["Si", "2d", "1/3", "2/3", 0.4674], ["O", "2d", "1/3", "2/3", 0.7812], ["O", "6g", 0.094, 0.2223, 0.7711], ["O", "6g", 0.1681, 0.6952, 0.3348]], "relaxed_in": "r²SCAN", "starting_structure": "a calculated one from the Materials Cloud three-dimensional crystals database, as copied in the data set Massive Atomic Diversity"}, "ground_state": {"method": "r²SCAN", "program": "our DFT code", "energy_above_hull_meV_per_atom": 0, "magnetic_order": "none"}, "notes_on_the_results": {"notes": ["As the Fermi level rises through the gap, the defect's charge goes from +1 to 0, then −1. (+1/0) lies 0.80 eV above the valence-band top and 4.71 eV below the conduction-band bottom. (0/−1) lies 1.44 eV above the valence-band top and 4.08 eV below the conduction-band bottom.", "Counting from the valence-band top, the study from r²SCAN's energies, in the same gap, has (+1/0) at 0.59 eV; (0/−1) at 1.47 eV.", "At a charge of −1, it has 4 O at 1.72 to 1.76 Å, where Si had 4 O at 1.60 to 1.65 Å. At a charge of 0, with one unpaired electron and 82% of the atoms' spin on one O, it has 4 O at 1.73 to 1.78 Å, where Si had 4 O at 1.60 to 1.65 Å. At a charge of +1, it has 4 O at 1.68 to 1.79 Å, where Si had 4 O at 1.60 to 1.65 Å, and lies 0.3 Å off the site, and one O atom has moved 0.8 Å off its site, and two O have formed a bond of 1.55 Å.", "At a charge of 0, HSE06 leaves a force of 0.9 eV/Å, net of any in the perfect cell, on an atom, so that state might gain up to some tenths of an eV by relaxing.", "In the study in r²SCAN, the last hole at a charge of +1 is bound hardly more deeply, if at all, than one that traps itself in the perfect crystal, which gains 1.07 eV with its self-interaction avoided. So it may belong or pass to the host, and that charge may not be stable. HSE06 often makes so wide a gap too narrow, by a few tenths of an eV or, in the widest, by over 2 eV, so levels may lie further from one edge or both than is given, and one just inside the true gap may be missed."], "on_the_method": {"known_error": "Only two deep acceptors' levels were checked, which were 0.06 and 0.13 eV deeper than measured."}}, "run_times": {"this_property": ["Our DFT code, r²SCAN single point (23 atoms, 36 k-points): 17 s on 4 vCPUs (AMD EPYC).", "Our DFT code, HSE06 single point with band energies (23 atoms, 36 k-points, bands at 2 k-points): 90 s on 16 vCPUs (AMD EPYC).", "Our DFT code, r²SCAN single point with band energies (23 atoms, 72 k-points, bands at 4 k-points): 17 s on 4 vCPUs (AMD EPYC).", "Our DFT code, r²SCAN DFPT Γ-point phonons, permittivity and Born charges with their ground state (23 atoms, 36 k-points, further k-points of its own for the field's response): 61 s on 16 vCPUs (AMD EPYC).", "pydefect, finite-size charge corrections, 19 runs: 2 to 3 s each on 4 vCPUs, summing to 40 s.", "Its runs, timed or not, include those on the perfect crystal, and the semilocal search for the defect's structures."]}}